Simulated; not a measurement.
{"material": "IrGe on GaN(10-10)", "family": "contacts to nitride semiconductors", "design": {"semiconductor": "GaN", "face": "(10-10)", "contact": "IrGe"}, "name": "IrGe on GaN(10-10)", "semiconductor": "GaN", "semiconductor_face": "(10-10)", "contact": "IrGe", "contact_structure": "MnP type", "contact_space_group": "Pnma", "spin": "none, so any magnetic order is left out", "terminating_element": null, "segregated_element": null, "method": "Periodic cells of alternating semiconductor and contact, each with two interfaces and its own orientation of the contact, which takes the strain. The learned potential PET-MAD chose each cell's endings and arrangement. Our DFT code then relaxed all but the semiconductor's middle in r²SCAN (PAW, 480 eV). A barrier joins r²SCAN's Fermi level to the bulk's HSE06 band edges through the electrostatic potential in that middle, with spin–orbit coupling in the valence edge. It and the interface energy are means of the cell's two interfaces. The interface energy is against the bulk semiconductor and the strained contact, whose strain energy is the learned potential's, at the chemical potentials given, which are in the middle of any range that is left free, and against the pure element for any added atoms. That with no reservoir has each cell at the potentials that favour it least, of those that the two crystals allow. A relaxation has settled once its forces are under 0.12 eV/Å and the next step promises under 0.03 eV, or once they are under 0.35 eV/Å and two steps have gained under 0.03 eV.", "check_against_measurements": {"summary": "This method failed its comparison with measurements on such contacts. Against published electron barriers of 13 contacts on GaN and AlN, it was 1.16 eV off (root mean square), though studies of n-type and p-type layers differ by more than that among themselves. Within one study, the difference between two contacts was 1.00 eV off, which is worse than the 0.42 eV of predicting none. AlGaN₂, BN, most compounds and interface energies are unchecked. That comparison came before the search was made to favour stoichiometric faces, and a rerun of most of its cases was still worse than predicting none. The calculated gaps of GaN and AlN are 3.15 and 5.61 eV, against a measured 3.43 (Liu et al., MRS Proceedings) and 6.02 (Physical Review B 82, 075208, 2010). So these values are this method's, and aren't known to be a real contact's.", "properties": {}}, "notes": ["every interface is clean and at 0 K; the search lets the outer 3 to 4 Å of each crystal mix, which for a reactive metal can take up most or all of the contact, as that may be only 11 Å thick", "the search is short and can miss the lowest arrangement, and the barriers have no image lowering or band bending", "the k-mesh is shifted to leave out the zone's centre, so states at a band's very edge aren't sampled; a negative barrier means that the Fermi level lies in the band, and its size is rough", "VASP supplied the band edges' small steps from the k-mesh to the true extrema, and the spin–orbit shift", "in choosing the cells, any more or less N than a stoichiometric face has was priced at whichever end of the semiconductor's range of chemical potentials favours it least"], "electron_barrier_eV": 0.94, "hole_barrier_eV": 2.21, "hse06_band_gap_eV": 3.15, "interface_energy_J_per_m2": 1.47, "interface_energy_with_no_reservoir_J_per_m2": 1.66, "values_are": "means over the cells", "cells_without_a_result": 0, "barrier_standard_error_eV": 0.16, "barrier_standard_error_is": "from the 0.27 eV by which such a contact's cells usually scatter", "chemical_potentials_against_the_elements_eV": {"Ga": -0.65, "N": -0.65, "Ir": -0.33, "Ge": -0.33}, "cells": [{"contact_face": "(100)", "contact_strains_percent": [1.5, -3.2], "area_angstrom2": 66.2, "formula": "Ga64Ge30Ir24N64", "electron_barrier_eV": 0.85, "hole_barrier_eV": 2.3, "interface_energy_J_per_m2": 1.47, "k_mesh": [4, 4, 1], "largest_force_eV_per_angstrom": 0.161, "relaxation_settled": true, "thickest_mixed_layer_angstrom": 0.0, "contact_atoms": 54, "contact_atoms_over_3.6_angstrom_from_the_semiconductors": 38, "structure_from_the_learned_potential": {"lattice_angstrom": [[6.377, 0.0, 0.0], [0.0, 10.388, 0.0], [-0.324, 4.046, 35.538]], "species": ["Ge", "Ge", "Ge", "Ir", "Ir", "Ir", "Ir", "Ir", "Ge", "Ge", "Ir", "Ge", "Ge", "Ge", "Ge", "N", "Ga", "N", "Ga", "Ga", "N", "N", "Ga", "Ga", "Ga", "N", "Ga", "N", "N", "Ga", "N", "N", "N", "Ga", "N", "N", "Ga", "Ga", "Ga", "N", "N", "N", "N", "Ga", "Ga", "Ga", "Ga", "Ga", "N", "Ga", "N", "Ga", "N", "Ga", "N", "Ga", "N", "Ga", "N", "Ga", "N", "Ga", "N", "Ga", "N", "Ga", "N", "Ga", "N", "Ga", "N", "Ga", "N", "Ga", "N", "Ga", "N", "Ga", "N", "Ga", "N", "Ga", "N", "Ga", "N", "Ga", "N", "Ga", "N", "Ga", "N", "Ga", "N", "Ga", "N", "Ga", "N", "Ga", "N", "Ga", "N", "Ga", "N", "Ga", "N", "Ga", "N", "Ga", "N", "Ga", "N", "Ga", "Ga", "Ga", "N", "Ga", "N", "N", "N", "Ga", "Ga", "N", "N", "N", "N", "Ga", "Ga", "N", "Ga", "N", "Ga", "Ga", "Ga", "N", "N", "Ga", "N", "N", "Ga", "Ga", "N", "N", "Ga", "Ge", "Ge", "Ge", "Ge", "Ge", "Ge", "Ir", "Ir", "Ir", "Ir", "Ir", "Ir", "Ge", "Ge", "Ge", "Ge", "Ge", "Ge", "Ir", "Ir", "Ir", "Ir", "Ir", "Ir", "Ge", "Ge", "Ge", "Ge", "Ge", "Ge", "Ir", "Ir", "Ir", "Ir", "Ir", "Ir", "Ge", "Ge", "Ge"], "cartesian_positions_angstrom": [[5.796, 0.365, -14.814], [5.899, 7.363, -14.601], [5.939, 3.808, -14.599], [1.073, 1.968, -13.851], [1.043, 9.15, -13.838], [3.571, 3.849, -13.569], [3.529, 7.317, -13.52], [1.043, 5.608, -13.072], [1.943, 0.394, -12.306], [4.982, 5.597, -12.499], [5.727, 0.422, -12.307], [4.691, 8.719, -12.041], [4.677, 2.481, -11.97], [1.694, 3.432, -12.088], [1.669, 7.729, -11.977], [4.782, 3.192, -10.154], [4.753, 5.186, -10.152], [4.749, 8.444, -10.11], [1.616, 10.346, -10.01], [4.824, 10.458, -10.022], [1.604, 3.29, -10.185], [1.591, 8.342, -10.146], [1.51, 5.301, -10.224], [6.399, 2.591, -9.233], [3.175, 2.595, -9.205], [3.21, 0.643, -9.125], [6.335, 7.771, -9.208], [3.135, 5.807, -9.251], [0.057, 0.642, -9.096], [3.197, 7.744, -9.193], [6.335, 5.829, -9.197], [6.386, 3.234, -7.396], [3.183, 3.234, -7.384], [3.205, 10.376, -7.298], [6.375, 8.421, -7.377], [3.183, 8.416, -7.374], [0.016, 10.377, -7.278], [3.166, 5.184, -7.373], [6.371, 5.186, -7.355], [1.586, 5.827, -6.448], [4.793, 0.643, -6.414], [1.612, 0.637, -6.406], [4.766, 5.826, -6.462], [1.594, 2.593, -6.437], [1.59, 7.78, -6.438], [4.788, 2.6, -6.448], [4.78, 7.78, -6.437], [4.783, -0.001, -4.576], [4.782, 8.43, -4.61], [4.78, 5.196, -4.599], [4.783, 3.24, -4.615], [1.597, -0.004, -4.572], [1.593, 8.428, -4.61], [1.594, 5.195, -4.593], [1.593, 3.24, -4.61], [3.188, 7.792, -3.682], [3.188, 5.836, -3.682], [3.188, 2.599, -3.682], [3.188, 0.642, -3.682], [6.377, 7.792, -3.682], [6.377, 5.836, -3.682], [6.377, 2.599, -3.682], [6.377, 0.642, -3.682], [6.377, 0.002, -1.841], [6.377, 8.433, -1.841], [6.377, 5.196, -1.841], [6.377, 3.239, -1.841], [3.188, 0.002, -1.841], [3.188, 8.433, -1.841], [3.188, 5.196, -1.841], [3.188, 3.239, -1.841], [4.783, 7.792, -0.92], [4.783, 5.836, -0.92], [4.783, 2.599, -0.92], [4.783, 0.642, -0.92], [1.594, 7.792, -0.92], [1.594, 5.836, -0.92], [1.594, 2.599, -0.92], [1.594, 0.642, -0.92], [1.594, 0.002, 0.92], [1.594, 8.433, 0.92], [1.594, 5.196, 0.92], [1.594, 3.239, 0.92], [4.783, 0.002, 0.92], [4.783, 8.433, 0.92], [4.783, 5.196, 0.92], [4.783, 3.239, 0.92], [6.377, 7.792, 1.841], [6.377, 5.836, 1.841], [6.377, 2.599, 1.841], [6.377, 0.642, 1.841], [3.188, 7.792, 1.841], [3.188, 5.836, 1.841], [3.188, 2.599, 1.841], [3.188, 0.642, 1.841], [3.188, 0.002, 3.682], [3.188, 8.433, 3.682], [3.188, 5.196, 3.682], [3.188, 3.239, 3.682], [6.377, 0.002, 3.682], [6.377, 8.433, 3.682], [6.377, 5.196, 3.682], [6.377, 3.239, 3.682], [1.594, 7.79, 4.571], [1.594, 5.835, 4.603], [1.595, 2.602, 4.594], [1.595, 0.648, 4.598], [4.784, 7.796, 4.586], [4.784, 5.838, 4.608], [4.78, 2.598, 4.602], [4.783, 0.64, 4.619], [1.6, 10.396, 6.422], [1.595, 5.19, 6.428], [4.788, 5.189, 6.431], [1.596, 8.439, 6.402], [4.787, 10.398, 6.461], [4.785, 8.437, 6.434], [1.588, 3.242, 6.448], [4.767, 3.235, 6.462], [3.176, 7.787, 7.297], [0.017, 7.79, 7.303], [3.191, 5.828, 7.358], [3.175, 0.651, 7.38], [0.025, 0.65, 7.373], [0.008, 5.834, 7.367], [6.374, 2.602, 7.358], [3.165, 2.601, 7.381], [3.128, 8.459, 9.118], [3.206, 5.163, 9.173], [0.061, 8.449, 9.137], [3.137, 10.418, 9.214], [0.006, 5.179, 9.19], [0.086, 10.408, 9.205], [6.327, 3.237, 9.206], [3.14, 3.222, 9.267], [4.77, 7.961, 9.953], [4.787, 5.978, 10.021], [4.812, 0.537, 10.064], [4.749, 2.527, 10.134], [1.608, 7.778, 10.102], [1.632, 5.77, 10.123], [1.614, 0.685, 10.26], [1.499, 2.687, 10.289], [4.832, 9.83, 11.707], [4.769, 6.065, 11.878], [1.692, 5.154, 11.956], [1.633, 0.795, 12.297], [4.897, 2.697, 12.537], [1.508, 8.002, 12.495], [0.926, 3.109, 12.854], [3.865, 7.895, 13.466], [0.066, 9.674, 13.517], [0.087, 6.178, 13.498], [3.721, 4.696, 13.459], [3.892, 0.635, 13.531], [2.675, 2.614, 14.547], [2.303, 9.552, 14.637], [2.357, 6.308, 14.7], [5.6, 4.47, 15.205], [5.566, 7.93, 15.288], [5.662, 0.935, 15.258], [0.587, 6.218, 16.323], [0.66, 9.578, 16.454], [0.642, 2.733, 16.028], [3.234, 4.424, 16.251], [3.241, 7.999, 16.375], [3.248, 0.87, 16.345], [4.619, 6.203, 17.35], [4.76, 9.648, 17.44], [4.663, 2.646, 17.255], [1.462, 4.419, 17.998], [1.497, 7.909, 18.179], [1.511, 0.951, 18.083], [0.045, 6.167, 19.032], [0.038, 9.652, 19.351], [0.063, 2.663, 18.924], [3.833, 4.386, 19.028], [3.829, 8.028, 19.166], [3.841, 0.893, 19.167], [2.568, 6.136, 20.105], [2.318, 9.655, 20.312], [2.497, 2.7, 20.11]]}, "structure_relaxed_in_r2scan": {"lattice_angstrom": [[6.377, 0.0, 0.0], [0.0, 10.388, 0.0], [-0.137, 4.199, 35.57]], "species": ["Ge", "Ge", "Ge", "Ir", "Ir", "Ir", "Ir", "Ir", "Ge", "Ge", "Ir", "Ge", "Ge", "Ge", "Ge", "N", "Ga", "N", "Ga", "Ga", "N", "N", "Ga", "Ga", "Ga", "N", "Ga", "N", "N", "Ga", "N", "N", "N", "Ga", "N", "N", "Ga", "Ga", "Ga", "N", "N", "N", "N", "Ga", "Ga", "Ga", "Ga", "Ga", "N", "Ga", "N", "Ga", "N", "Ga", "N", "Ga", "N", "Ga", "N", "Ga", "N", "Ga", "N", "Ga", "N", "Ga", "N", "Ga", "N", "Ga", "N", "Ga", "N", "Ga", "N", "Ga", "N", "Ga", "N", "Ga", "N", "Ga", "N", "Ga", "N", "Ga", "N", "Ga", "N", "Ga", "N", "Ga", "N", "Ga", "N", "Ga", "N", "Ga", "N", "Ga", "N", "Ga", "N", "Ga", "N", "Ga", "N", "Ga", "N", "Ga", "N", "Ga", "Ga", "Ga", "N", "Ga", "N", "N", "N", "Ga", "Ga", "N", "N", "N", "N", "Ga", "Ga", "N", "Ga", "N", "Ga", "Ga", "Ga", "N", "N", "Ga", "N", "N", "Ga", "Ga", "N", "N", "Ga", "Ge", "Ge", "Ge", "Ge", "Ge", "Ge", "Ir", "Ir", "Ir", "Ir", "Ir", "Ir", "Ge", "Ge", "Ge", "Ge", "Ge", "Ge", "Ir", "Ir", "Ir", "Ir", "Ir", "Ir", "Ge", "Ge", "Ge", "Ge", "Ge", "Ge", "Ir", "Ir", "Ir", "Ir", "Ir", "Ir", "Ge", "Ge", "Ge"], "cartesian_positions_angstrom": [[5.775, 0.392, -14.954], [5.74, 7.282, -14.679], [5.782, 3.898, -14.574], [0.921, 2.064, -13.838], [0.832, 9.049, -13.78], [3.498, 3.921, -13.578], [3.45, 7.272, -13.539], [0.957, 5.635, -12.904], [1.677, 0.398, -12.34], [4.911, 5.636, -12.425], [5.521, 0.479, -12.419], [4.732, 8.692, -12.134], [4.637, 2.567, -11.975], [1.621, 3.461, -12.07], [1.65, 7.738, -11.941], [4.785, 3.225, -10.135], [4.723, 5.214, -10.112], [4.781, 8.455, -10.139], [1.648, 10.378, -10.024], [4.838, 10.462, -10.096], [1.602, 3.307, -10.157], [1.606, 8.375, -10.119], [1.481, 5.325, -10.213], [6.394, 2.596, -9.236], [3.179, 2.606, -9.21], [3.236, 0.657, -9.133], [6.341, 7.789, -9.212], [3.106, 5.835, -9.219], [0.062, 0.654, -9.117], [3.223, 7.772, -9.212], [6.319, 5.846, -9.165], [6.384, 3.236, -7.382], [3.184, 3.241, -7.374], [3.212, 10.386, -7.32], [6.377, 8.433, -7.368], [3.193, 8.428, -7.37], [0.014, 10.388, -7.309], [3.154, 5.194, -7.373], [6.368, 5.189, -7.351], [1.58, 5.835, -6.431], [4.796, 0.647, -6.411], [1.614, 0.64, -6.412], [4.76, 5.83, -6.451], [1.594, 2.594, -6.443], [1.594, 7.788, -6.448], [4.787, 2.602, -6.451], [4.784, 7.785, -6.442], [4.784, -0.0, -4.585], [4.783, 8.431, -4.603], [4.779, 5.196, -4.604], [4.783, 3.241, -4.608], [1.597, -0.002, -4.586], [1.595, 8.431, -4.605], [1.594, 5.195, -4.596], [1.594, 3.24, -4.603], [3.188, 7.792, -3.682], [3.188, 5.836, -3.682], [3.188, 2.599, -3.682], [3.188, 0.642, -3.682], [6.377, 7.792, -3.682], [6.377, 5.836, -3.682], [6.377, 2.599, -3.682], [6.377, 0.642, -3.682], [6.377, 0.002, -1.841], [6.377, 8.433, -1.841], [6.377, 5.196, -1.841], [6.377, 3.239, -1.841], [3.188, 0.002, -1.841], [3.188, 8.433, -1.841], [3.188, 5.196, -1.841], [3.188, 3.239, -1.841], [4.783, 7.792, -0.92], [4.783, 5.836, -0.92], [4.783, 2.599, -0.92], [4.783, 0.642, -0.92], [1.594, 7.792, -0.92], [1.594, 5.836, -0.92], [1.594, 2.599, -0.92], [1.594, 0.642, -0.92], [1.594, 0.002, 0.92], [1.594, 8.433, 0.92], [1.594, 5.196, 0.92], [1.594, 3.239, 0.92], [4.783, 0.002, 0.92], [4.783, 8.433, 0.92], [4.783, 5.196, 0.92], [4.783, 3.239, 0.92], [6.377, 7.792, 1.841], [6.377, 5.836, 1.841], [6.377, 2.599, 1.841], [6.377, 0.642, 1.841], [3.188, 7.792, 1.841], [3.188, 5.836, 1.841], [3.188, 2.599, 1.841], [3.188, 0.642, 1.841], [3.188, 0.002, 3.682], [3.188, 8.433, 3.682], [3.188, 5.196, 3.682], [3.188, 3.239, 3.682], [6.377, 0.002, 3.682], [6.377, 8.433, 3.682], [6.377, 5.196, 3.682], [6.377, 3.239, 3.682], [1.59, 7.79, 4.599], [1.595, 5.835, 4.605], [1.596, 2.598, 4.591], [1.595, 0.641, 4.598], [4.783, 7.792, 4.595], [4.785, 5.835, 4.604], [4.781, 2.598, 4.6], [4.785, 0.642, 4.606], [1.597, 10.385, 6.433], [1.595, 5.196, 6.447], [4.792, 5.19, 6.443], [1.575, 8.428, 6.44], [4.789, 10.392, 6.451], [4.772, 8.437, 6.428], [1.596, 3.244, 6.419], [4.777, 3.235, 6.438], [3.18, 7.788, 7.337], [-0.028, 7.795, 7.366], [3.198, 5.833, 7.361], [3.186, 0.649, 7.355], [0.018, 0.641, 7.368], [0.005, 5.841, 7.382], [6.387, 2.598, 7.336], [3.172, 2.603, 7.358], [3.125, 8.446, 9.152], [3.229, 5.179, 9.193], [-0.064, 8.436, 9.213], [3.157, 10.394, 9.186], [0.004, 5.186, 9.221], [0.069, 10.383, 9.209], [6.366, 3.245, 9.142], [3.157, 3.237, 9.2], [4.674, 7.913, 10.185], [4.799, 5.91, 10.104], [4.807, 0.572, 10.047], [4.769, 2.603, 10.084], [1.547, 7.782, 10.092], [1.646, 5.775, 10.129], [1.636, 0.702, 10.162], [1.533, 2.705, 10.206], [4.834, 10.3, 11.835], [4.76, 6.003, 12.017], [1.726, 5.181, 11.98], [1.701, 0.822, 12.136], [5.132, 2.95, 12.372], [1.612, 8.135, 12.413], [1.123, 3.048, 12.746], [4.086, 8.207, 12.829], [0.19, 9.851, 13.467], [0.25, 6.333, 13.518], [3.722, 4.542, 13.602], [3.847, 1.198, 13.582], [2.507, 2.825, 14.883], [2.468, 9.753, 14.514], [2.493, 6.417, 14.65], [5.613, 4.704, 15.277], [5.561, 8.094, 15.063], [5.73, 1.121, 15.26], [0.66, 6.515, 16.337], [0.713, 9.638, 16.332], [0.563, 2.957, 16.242], [3.224, 4.707, 16.403], [3.302, 8.162, 16.194], [3.257, 0.93, 16.344], [4.684, 6.444, 17.402], [4.864, 9.771, 17.365], [4.571, 2.8, 17.314], [1.368, 4.654, 18.136], [1.644, 8.106, 18.102], [1.512, 1.047, 18.065], [0.058, 6.534, 19.1], [0.084, 9.73, 19.306], [0.026, 2.73, 19.018], [3.798, 4.52, 19.123], [3.894, 8.29, 19.127], [3.85, 0.962, 19.127], [2.673, 6.367, 20.182], [2.319, 9.805, 20.38], [2.506, 2.795, 20.168]]}}, {"contact_face": "(100)", "contact_strains_percent": [2.6, -4.2], "area_angstrom2": 66.2, "formula": "Ga64Ge36Ir30N64", "electron_barrier_eV": 0.84, "hole_barrier_eV": 2.31, "interface_energy_J_per_m2": 1.38, "k_mesh": [4, 4, 1], "largest_force_eV_per_angstrom": 0.056, "relaxation_settled": true, "thickest_mixed_layer_angstrom": 0.0, "contact_atoms": 66, "contact_atoms_over_3.6_angstrom_from_the_semiconductors": 50, "structure_from_the_learned_potential": {"lattice_angstrom": [[3.188, 5.194, 0.0], [-9.565, 5.194, 0.0], [3.912, -2.621, 38.188]], "species": ["Ge", "Ge", "Ge", "Ir", "Ir", "Ir", "Ir", "Ir", "Ir", "Ge", "Ge", "Ge", "Ge", "Ge", "Ge", "Ga", "N", "Ga", "N", "Ga", "N", "Ga", "N", "N", "Ga", "N", "Ga", "N", "Ga", "Ga", "N", "N", "Ga", "N", "Ga", "Ga", "N", "N", "Ga", "N", "N", "N", "N", "Ga", "Ga", "Ga", "Ga", "Ga", "N", "Ga", "N", "Ga", "N", "Ga", "N", "Ga", "N", "Ga", "N", "Ga", "N", "Ga", "N", "Ga", "N", "Ga", "N", "Ga", "N", "Ga", "N", "Ga", "N", "Ga", "N", "Ga", "N", "Ga", "N", "Ga", "N", "Ga", "N", "Ga", "N", "Ga", "N", "Ga", "N", "Ga", "N", "Ga", "N", "Ga", "N", "Ga", "N", "Ga", "N", "Ga", "N", "Ga", "N", "Ga", "N", "Ga", "N", "Ga", "N", "Ga", "N", "Ga", "Ga", "Ga", "Ga", "N", "N", "N", "N", "Ga", "N", "N", "Ga", "N", "Ga", "Ga", "N", "N", "Ga", "Ga", "Ga", "N", "N", "Ga", "N", "Ga", "N", "N", "Ga", "N", "Ga", "N", "Ga", "Ge", "Ge", "Ge", "Ge", "Ge", "Ge", "Ir", "Ir", "Ir", "Ir", "Ir", "Ir", "Ge", "Ge", "Ge", "Ge", "Ge", "Ge", "Ir", "Ir", "Ir", "Ir", "Ir", "Ir", "Ge", "Ge", "Ge", "Ge", "Ge", "Ge", "Ir", "Ir", "Ir", "Ir", "Ir", "Ir", "Ge", "Ge", "Ge", "Ge", "Ge", "Ge", "Ir", "Ir", "Ir", "Ir", "Ir", "Ir", "Ge", "Ge", "Ge"], "cartesian_positions_angstrom": [[-5.624, 5.566, -14.766], [-2.527, 3.914, -14.581], [0.69, 2.125, -14.489], [-0.481, 7.118, -13.544], [-3.612, 8.838, -13.547], [-6.541, 7.514, -13.471], [-0.336, 4.168, -13.436], [2.282, 5.534, -12.985], [-4.384, 5.618, -12.638], [-8.003, 5.574, -12.509], [-1.994, 5.638, -12.328], [-1.612, 2.511, -12.131], [-4.864, 3.324, -12.037], [1.521, 3.434, -11.998], [-4.818, 7.807, -11.785], [1.686, 5.326, -10.218], [-1.63, 3.108, -10.201], [-4.728, 5.275, -10.136], [-4.828, 3.262, -10.118], [-7.93, 5.226, -10.109], [1.571, 3.299, -10.113], [-1.588, 5.119, -10.063], [-4.803, 8.413, -10.021], [0.035, 5.802, -9.249], [-3.225, 2.556, -9.235], [-6.342, 5.846, -9.186], [-0.008, 2.596, -9.214], [0.041, 0.654, -9.182], [-6.425, 7.789, -9.158], [-3.169, 7.759, -9.147], [-3.159, 5.814, -9.124], [-3.198, 3.21, -7.395], [0.02, 5.188, -7.366], [-0.01, 3.234, -7.386], [-6.375, 10.39, -7.342], [-6.364, 5.191, -7.336], [-6.391, 8.436, -7.35], [-3.187, 8.432, -7.345], [-3.191, 5.167, -7.308], [-1.578, 5.819, -6.445], [-7.968, 5.834, -6.442], [1.596, 5.834, -6.445], [-4.781, 5.832, -6.423], [-1.6, 2.594, -6.446], [-4.786, 7.789, -6.426], [-1.59, 7.776, -6.429], [-7.984, 7.79, -6.429], [-1.589, 5.191, -4.591], [-1.596, 3.234, -4.615], [1.594, 5.197, -4.592], [1.59, 3.24, -4.606], [-4.783, 5.192, -4.582], [-4.781, 3.235, -4.607], [-7.97, 5.196, -4.591], [-4.784, 8.434, -4.604], [-3.188, 2.599, -3.682], [0.0, 5.836, -3.682], [0.0, 2.599, -3.682], [0.0, 0.642, -3.682], [-3.188, 7.792, -3.682], [-3.188, 5.836, -3.682], [-6.377, 7.792, -3.682], [-6.377, 5.836, -3.682], [0.0, 5.196, -1.841], [0.0, 3.239, -1.841], [0.0, 0.002, -1.841], [-6.377, 8.433, -1.841], [-3.188, 5.196, -1.841], [-3.188, 3.239, -1.841], [-6.377, 5.196, -1.841], [-3.188, 8.433, -1.841], [-1.594, 2.599, -0.92], [1.594, 5.836, -0.92], [1.594, 2.599, -0.92], [-7.971, 5.836, -0.92], [-4.783, 2.599, -0.92], [-1.594, 5.836, -0.92], [-4.783, 7.792, -0.92], [-4.783, 5.836, -0.92], [1.594, 5.196, 0.92], [1.594, 3.239, 0.92], [-7.971, 5.196, 0.92], [-4.783, 8.433, 0.92], [-1.594, 5.196, 0.92], [-1.594, 3.239, 0.92], [-4.783, 5.196, 0.92], [-4.783, 3.239, 0.92], [0.0, 2.599, 1.841], [0.0, 0.642, 1.841], [-6.377, 7.792, 1.841], [-6.377, 5.836, 1.841], [-3.188, 2.599, 1.841], [0.0, 5.836, 1.841], [-3.188, 7.792, 1.841], [-3.188, 5.836, 1.841], [0.0, 0.002, 3.682], [-6.377, 8.433, 3.682], [-6.377, 5.196, 3.682], [-3.188, 8.433, 3.682], [0.0, 5.196, 3.682], [0.0, 3.239, 3.682], [-3.188, 5.196, 3.682], [-3.188, 3.239, 3.682], [1.594, 2.601, 4.595], [-7.972, 5.837, 4.612], [-4.788, 7.795, 4.59], [-4.786, 5.839, 4.605], [-1.592, 2.596, 4.591], [1.599, 5.833, 4.613], [-4.78, 2.599, 4.58], [-1.592, 5.836, 4.599], [-1.585, 5.187, 6.417], [-7.97, 5.199, 6.44], [-4.793, 5.201, 6.432], [1.613, 5.195, 6.443], [-4.778, 3.244, 6.422], [-4.805, 8.437, 6.44], [1.587, 3.242, 6.448], [-1.589, 3.231, 6.444], [-3.19, 7.796, 7.294], [-3.184, 5.839, 7.331], [0.012, 5.83, 7.353], [-3.192, 2.589, 7.33], [-6.384, 5.853, 7.383], [0.001, 2.587, 7.356], [-6.398, 7.806, 7.367], [0.018, 0.632, 7.409], [-3.219, 8.468, 9.104], [-3.162, 5.165, 9.13], [0.017, 5.166, 9.158], [-6.418, 5.219, 9.214], [-3.2, 3.226, 9.181], [-0.036, 3.224, 9.206], [-6.308, 10.394, 9.254], [-6.416, 8.441, 9.25], [-4.78, 7.789, 10.033], [-1.576, 5.877, 9.998], [-4.747, 5.79, 10.066], [-4.839, 2.721, 10.095], [1.621, 5.758, 10.135], [-1.63, 2.582, 10.148], [-7.936, 5.912, 10.254], [1.52, 2.687, 10.23], [1.644, 5.036, 11.92], [-4.754, 5.225, 11.886], [-1.573, 5.902, 11.855], [-7.932, 6.068, 12.272], [-4.344, 8.129, 12.341], [-1.631, 2.985, 12.534], [-5.12, 2.991, 12.598], [0.825, 3.044, 13.079], [-6.044, 9.532, 13.415], [-2.908, 4.878, 13.506], [-5.789, 6.529, 13.587], [0.173, 6.165, 13.491], [-0.673, 1.212, 14.432], [-7.059, 4.61, 14.644], [-3.97, 2.91, 14.787], [-0.738, 4.689, 15.269], [-3.943, 6.485, 15.331], [-7.101, 8.135, 15.191], [0.603, 6.636, 16.284], [-2.726, 8.408, 16.316], [-5.882, 10.118, 16.272], [-2.949, 4.472, 16.338], [-6.217, 6.17, 16.376], [0.241, 2.678, 16.152], [-1.667, 6.413, 17.358], [-4.96, 8.122, 17.375], [1.468, 4.605, 17.313], [-1.712, 2.918, 18.043], [-4.895, 4.676, 18.083], [-8.12, 6.379, 18.056], [-2.655, 4.924, 19.11], [-5.872, 6.656, 19.134], [0.503, 3.181, 19.061], [0.22, 6.15, 19.075], [-2.964, 7.909, 19.145], [-6.174, 9.637, 19.071], [-3.922, 2.965, 20.131], [-7.108, 4.711, 20.131], [-0.739, 1.235, 20.132], [-0.781, 4.671, 20.845], [-3.943, 6.464, 20.866], [-7.07, 8.178, 20.844], [0.491, 6.606, 21.83], [-2.695, 8.395, 22.028], [-5.802, 10.118, 21.843], [-3.056, 4.445, 21.903], [-6.165, 6.168, 21.917], [0.272, 2.69, 21.915], [-1.733, 6.386, 22.916], [-4.901, 8.126, 22.982], [1.509, 4.623, 22.903]]}, "structure_relaxed_in_r2scan": {"lattice_angstrom": [[3.188, 5.194, 0.0], [-9.565, 5.194, 0.0], [3.926, -2.628, 38.158]], "species": ["Ge", "Ge", "Ge", "Ir", "Ir", "Ir", "Ir", "Ir", "Ir", "Ge", "Ge", "Ge", "Ge", "Ge", "Ge", "Ga", "N", "Ga", "N", "Ga", "N", "Ga", "N", "N", "Ga", "N", "Ga", "N", "Ga", "Ga", "N", "N", "Ga", "N", "Ga", "Ga", "N", "N", "Ga", "N", "N", "N", "N", "Ga", "Ga", "Ga", "Ga", "Ga", "N", "Ga", "N", "Ga", "N", "Ga", "N", "Ga", "N", "Ga", "N", "Ga", "N", "Ga", "N", "Ga", "N", "Ga", "N", "Ga", "N", "Ga", "N", "Ga", "N", "Ga", "N", "Ga", "N", "Ga", "N", "Ga", "N", "Ga", "N", "Ga", "N", "Ga", "N", "Ga", "N", "Ga", "N", "Ga", "N", "Ga", "N", "Ga", "N", "Ga", "N", "Ga", "N", "Ga", "N", "Ga", "N", "Ga", "N", "Ga", "N", "Ga", "N", "Ga", "Ga", "Ga", "Ga", "N", "N", "N", "N", "Ga", "N", "N", "Ga", "N", "Ga", "Ga", "N", "N", "Ga", "Ga", "Ga", "N", "N", "Ga", "N", "Ga", "N", "N", "Ga", "N", "Ga", "N", "Ga", "Ge", "Ge", "Ge", "Ge", "Ge", "Ge", "Ir", "Ir", "Ir", "Ir", "Ir", "Ir", "Ge", "Ge", "Ge", "Ge", "Ge", "Ge", "Ir", "Ir", "Ir", "Ir", "Ir", "Ir", "Ge", "Ge", "Ge", "Ge", "Ge", "Ge", "Ir", "Ir", "Ir", "Ir", "Ir", "Ir", "Ge", "Ge", "Ge", "Ge", "Ge", "Ge", "Ir", "Ir", "Ir", "Ir", "Ir", "Ir", "Ge", "Ge", "Ge"], "cartesian_positions_angstrom": [[-5.636, 5.525, -14.708], [-2.501, 3.939, -14.598], [0.664, 2.08, -14.536], [-0.423, 7.139, -13.555], [-3.664, 8.848, -13.55], [-6.616, 7.429, -13.46], [-0.3, 4.118, -13.471], [2.216, 5.596, -12.837], [-4.215, 5.644, -12.678], [-8.075, 5.571, -12.47], [-1.837, 5.662, -12.291], [-1.61, 2.564, -12.067], [-4.851, 3.394, -12.103], [1.545, 3.445, -11.979], [-4.86, 7.784, -11.81], [1.688, 5.346, -10.206], [-1.631, 3.148, -10.153], [-4.706, 5.294, -10.166], [-4.828, 3.3, -10.141], [-7.928, 5.228, -10.108], [1.565, 3.32, -10.077], [-1.577, 5.146, -10.033], [-4.813, 8.412, -10.032], [0.046, 5.834, -9.214], [-3.241, 2.584, -9.239], [-6.33, 5.855, -9.194], [-0.008, 2.603, -9.202], [0.046, 0.664, -9.158], [-6.426, 7.796, -9.166], [-3.167, 7.786, -9.178], [-3.159, 5.841, -9.119], [-3.202, 3.228, -7.38], [0.025, 5.199, -7.363], [-0.01, 3.246, -7.364], [-6.374, 10.393, -7.344], [-6.359, 5.2, -7.356], [-6.391, 8.438, -7.338], [-3.187, 8.441, -7.349], [-3.193, 5.184, -7.319], [-1.579, 5.829, -6.437], [-7.961, 5.837, -6.438], [1.601, 5.841, -6.43], [-4.782, 5.841, -6.418], [-1.604, 2.6, -6.448], [-4.785, 7.795, -6.435], [-1.595, 7.784, -6.436], [-7.983, 7.792, -6.431], [-1.59, 5.194, -4.598], [-1.597, 3.239, -4.604], [1.594, 5.198, -4.595], [1.591, 3.241, -4.595], [-4.784, 5.194, -4.59], [-4.782, 3.238, -4.598], [-7.969, 5.197, -4.599], [-4.783, 8.436, -4.597], [-3.188, 2.599, -3.682], [0.0, 5.836, -3.682], [0.0, 2.599, -3.682], [0.0, 0.642, -3.682], [-3.188, 7.792, -3.682], [-3.188, 5.836, -3.682], [-6.377, 7.792, -3.682], [-6.377, 5.836, -3.682], [0.0, 5.196, -1.841], [0.0, 3.239, -1.841], [0.0, 0.002, -1.841], [-6.377, 8.433, -1.841], [-3.188, 5.196, -1.841], [-3.188, 3.239, -1.841], [-6.377, 5.196, -1.841], [-3.188, 8.433, -1.841], [-1.594, 2.599, -0.92], [1.594, 5.836, -0.92], [1.594, 2.599, -0.92], [-7.971, 5.836, -0.92], [-4.783, 2.599, -0.92], [-1.594, 5.836, -0.92], [-4.783, 7.792, -0.92], [-4.783, 5.836, -0.92], [1.594, 5.196, 0.92], [1.594, 3.239, 0.92], [-7.971, 5.196, 0.92], [-4.783, 8.433, 0.92], [-1.594, 5.196, 0.92], [-1.594, 3.239, 0.92], [-4.783, 5.196, 0.92], [-4.783, 3.239, 0.92], [0.0, 2.599, 1.841], [0.0, 0.642, 1.841], [-6.377, 7.792, 1.841], [-6.377, 5.836, 1.841], [-3.188, 2.599, 1.841], [0.0, 5.836, 1.841], [-3.188, 7.792, 1.841], [-3.188, 5.836, 1.841], [0.0, 0.002, 3.682], [-6.377, 8.433, 3.682], [-6.377, 5.196, 3.682], [-3.188, 8.433, 3.682], [0.0, 5.196, 3.682], [0.0, 3.239, 3.682], [-3.188, 5.196, 3.682], [-3.188, 3.239, 3.682], [1.594, 2.6, 4.597], [-7.97, 5.837, 4.601], [-4.788, 7.794, 4.597], [-4.784, 5.839, 4.599], [-1.594, 2.597, 4.599], [1.598, 5.836, 4.602], [-4.78, 2.599, 4.588], [-1.592, 5.837, 4.593], [-1.587, 5.187, 6.425], [-7.967, 5.196, 6.44], [-4.788, 5.199, 6.439], [1.609, 5.196, 6.444], [-4.781, 3.244, 6.416], [-4.804, 8.434, 6.436], [1.584, 3.243, 6.433], [-1.598, 3.233, 6.44], [-3.187, 7.793, 7.309], [-3.181, 5.837, 7.335], [0.008, 5.836, 7.344], [-3.201, 2.595, 7.349], [-6.379, 5.85, 7.37], [-0.001, 2.591, 7.358], [-6.407, 7.804, 7.369], [0.018, 0.636, 7.381], [-3.22, 8.46, 9.107], [-3.154, 5.177, 9.161], [0.01, 5.18, 9.168], [-6.406, 5.211, 9.214], [-3.219, 3.239, 9.187], [-0.04, 3.24, 9.179], [-6.313, 10.395, 9.236], [-6.435, 8.447, 9.221], [-4.802, 7.788, 10.016], [-1.568, 5.898, 10.028], [-4.748, 5.783, 10.076], [-4.853, 2.721, 10.132], [1.622, 5.78, 10.101], [-1.632, 2.603, 10.137], [-7.934, 5.915, 10.197], [1.502, 2.7, 10.244], [1.636, 5.049, 11.886], [-4.738, 5.212, 11.918], [-1.548, 5.945, 11.916], [-7.938, 6.009, 12.203], [-4.47, 8.134, 12.305], [-1.538, 2.999, 12.492], [-5.267, 3.012, 12.65], [0.921, 2.998, 12.925], [-6.09, 9.571, 13.421], [-2.881, 4.831, 13.507], [-5.832, 6.535, 13.58], [0.276, 6.234, 13.487], [-0.613, 1.258, 14.475], [-7.081, 4.609, 14.634], [-3.949, 2.916, 14.76], [-0.735, 4.721, 15.261], [-3.959, 6.456, 15.322], [-7.102, 8.154, 15.208], [0.622, 6.659, 16.253], [-2.698, 8.382, 16.236], [-5.863, 10.12, 16.273], [-2.955, 4.463, 16.32], [-6.213, 6.154, 16.341], [0.251, 2.708, 16.184], [-1.652, 6.401, 17.356], [-4.951, 8.111, 17.355], [1.484, 4.625, 17.326], [-1.689, 2.913, 18.044], [-4.918, 4.648, 18.044], [-8.111, 6.381, 18.061], [-2.669, 4.926, 19.082], [-5.844, 6.651, 19.116], [0.542, 3.204, 19.09], [0.24, 6.149, 19.048], [-2.987, 7.876, 19.08], [-6.191, 9.631, 19.069], [-3.931, 2.969, 20.096], [-7.102, 4.698, 20.105], [-0.713, 1.254, 20.14], [-0.772, 4.698, 20.793], [-3.932, 6.432, 20.827], [-7.08, 8.177, 20.835], [0.495, 6.637, 21.81], [-2.658, 8.357, 21.956], [-5.796, 10.127, 21.851], [-3.022, 4.411, 21.893], [-6.161, 6.166, 21.888], [0.236, 2.721, 21.952], [-1.732, 6.336, 22.891], [-4.867, 8.119, 22.932], [1.517, 4.665, 22.874]]}}, {"contact_face": "(010)", "contact_strains_percent": [-0.1, -5.3], "area_angstrom2": 66.2, "formula": "Ga64Ge28Ir26N64", "electron_barrier_eV": 1.12, "hole_barrier_eV": 2.03, "interface_energy_J_per_m2": 1.57, "k_mesh": [4, 4, 1], "largest_force_eV_per_angstrom": 0.052, "relaxation_settled": true, "thickest_mixed_layer_angstrom": 0.0, "contact_atoms": 54, "contact_atoms_over_3.6_angstrom_from_the_semiconductors": 40, "structure_from_the_learned_potential": {"lattice_angstrom": [[3.188, 5.194, 0.0], [-9.565, 5.194, 0.0], [-4.777, 0.01, 35.292]], "species": ["Ge", "Ge", "Ge", "Ir", "Ir", "Ge", "Ir", "Ir", "Ir", "Ge", "Ir", "Ge", "Ge", "Ge", "Ir", "N", "N", "Ga", "Ga", "N", "N", "Ga", "Ga", "Ga", "Ga", "N", "N", "Ga", "Ga", "N", "N", "N", "N", "Ga", "Ga", "Ga", "N", "N", "Ga", "N", "Ga", "N", "Ga", "N", "N", "Ga", "Ga", "Ga", "N", "Ga", "N", "Ga", "N", "Ga", "N", "Ga", "N", "Ga", "N", "Ga", "N", "Ga", "N", "Ga", "N", "Ga", "N", "Ga", "N", "Ga", "N", "Ga", "N", "Ga", "N", "Ga", "N", "Ga", "N", "Ga", "N", "Ga", "N", "Ga", "N", "Ga", "N", "Ga", "N", "Ga", "N", "Ga", "N", "Ga", "N", "Ga", "N", "Ga", "N", "Ga", "N", "Ga", "N", "Ga", "N", "Ga", "N", "Ga", "N", "Ga", "N", "Ga", "N", "Ga", "N", "Ga", "N", "Ga", "N", "Ga", "N", "N", "Ga", "Ga", "Ga", "N", "N", "N", "N", "Ga", "Ga", "N", "N", "Ga", "Ga", "Ga", "Ga", "N", "N", "Ga", "Ga", "N", "N", "Ir", "Ge", "Ge", "Ge", "Ir", "Ge", "Ir", "Ir", "Ir", "Ge", "Ir", "Ge", "Ge", "Ir", "Ge", "Ir", "Ir", "Ge", "Ge", "Ge", "Ge", "Ir", "Ir", "Ge", "Ge", "Ge", "Ge", "Ir", "Ir", "Ir", "Ir", "Ir", "Ir", "Ge", "Ge", "Ge", "Ge", "Ir", "Ir"], "cartesian_positions_angstrom": [[-0.907, 6.11, -13.956], [0.309, 3.16, -13.964], [-4.596, 5.792, -13.973], [-8.684, 5.932, -13.965], [-1.753, 1.723, -13.94], [-5.762, 8.595, -13.846], [-6.573, 4.125, -13.806], [-3.882, 3.423, -13.84], [-2.594, 5.561, -12.397], [2.32, 5.316, -12.398], [-7.634, 8.13, -12.213], [-6.828, 5.85, -12.149], [-1.892, 3.316, -12.13], [-2.188, 7.935, -11.986], [-4.728, 7.231, -11.952], [-4.855, 3.331, -10.208], [-1.616, 3.207, -10.222], [-4.74, 5.343, -10.147], [-1.637, 5.262, -10.152], [1.616, 3.228, -10.116], [-4.793, 8.386, -10.087], [-7.906, 5.12, -10.031], [1.625, 5.159, -10.037], [-3.236, 2.62, -9.287], [0.006, 2.563, -9.294], [-0.012, 5.849, -9.27], [0.045, 0.621, -9.188], [-6.375, 7.758, -9.178], [-3.202, 7.816, -9.148], [-3.162, 5.859, -9.104], [-6.349, 5.818, -9.092], [-0.013, 3.232, -7.438], [-3.204, 3.221, -7.422], [-0.012, 5.188, -7.381], [-3.19, 5.182, -7.314], [-6.361, 10.38, -7.325], [-6.379, 8.434, -7.342], [-3.184, 8.437, -7.317], [-6.36, 5.191, -7.283], [1.584, 5.831, -6.465], [-1.599, 2.595, -6.48], [-1.58, 5.822, -6.434], [-7.987, 7.799, -6.451], [-7.975, 5.843, -6.415], [-4.768, 5.835, -6.396], [-1.586, 7.778, -6.435], [-4.786, 7.789, -6.417], [-1.59, 5.187, -4.592], [-1.597, 3.228, -4.629], [1.591, 5.2, -4.604], [1.587, 3.243, -4.611], [-4.78, 5.188, -4.574], [-4.778, 3.232, -4.603], [-7.972, 5.197, -4.582], [-4.783, 8.437, -4.59], [-3.188, 2.599, -3.682], [0.0, 5.836, -3.682], [0.0, 2.599, -3.682], [0.0, 0.642, -3.682], [-3.188, 7.792, -3.682], [-3.188, 5.836, -3.682], [-6.377, 7.792, -3.682], [-6.377, 5.836, -3.682], [0.0, 5.196, -1.841], [0.0, 3.239, -1.841], [0.0, 0.002, -1.841], [-6.377, 8.433, -1.841], [-3.188, 5.196, -1.841], [-3.188, 3.239, -1.841], [-6.377, 5.196, -1.841], [-3.188, 8.433, -1.841], [-1.594, 2.599, -0.92], [1.594, 5.836, -0.92], [1.594, 2.599, -0.92], [-7.971, 5.836, -0.92], [-4.783, 2.599, -0.92], [-1.594, 5.836, -0.92], [-4.783, 7.792, -0.92], [-4.783, 5.836, -0.92], [1.594, 5.196, 0.92], [1.594, 3.239, 0.92], [-7.971, 5.196, 0.92], [-4.783, 8.433, 0.92], [-1.594, 5.196, 0.92], [-1.594, 3.239, 0.92], [-4.783, 5.196, 0.92], [-4.783, 3.239, 0.92], [0.0, 2.599, 1.841], [0.0, 0.642, 1.841], [-6.377, 7.792, 1.841], [-6.377, 5.836, 1.841], [-3.188, 2.599, 1.841], [0.0, 5.836, 1.841], [-3.188, 7.792, 1.841], [-3.188, 5.836, 1.841], [0.0, 0.002, 3.682], [-6.377, 8.433, 3.682], [-6.377, 5.196, 3.682], [-3.188, 8.433, 3.682], [0.0, 5.196, 3.682], [0.0, 3.239, 3.682], [-3.188, 5.196, 3.682], [-3.188, 3.239, 3.682], [1.592, 2.605, 4.604], [-7.978, 5.842, 4.61], [-4.784, 7.796, 4.582], [-4.783, 5.842, 4.59], [-1.59, 2.593, 4.592], [1.592, 5.827, 4.628], [-4.78, 2.593, 4.574], [-1.59, 5.832, 4.602], [-4.785, 5.198, 6.418], [-4.767, 3.244, 6.396], [-1.585, 5.187, 6.435], [-4.784, 8.446, 6.415], [-7.987, 5.208, 6.451], [-1.578, 3.231, 6.434], [1.59, 5.199, 6.479], [1.586, 3.241, 6.464], [-3.17, 7.796, 7.284], [-3.183, 5.848, 7.317], [-6.378, 5.844, 7.341], [-3.189, 2.594, 7.314], [-6.359, 7.792, 7.324], [-0.01, 2.601, 7.38], [-0.015, 5.826, 7.421], [-0.011, 0.644, 7.436], [-3.158, 8.428, 9.092], [-3.16, 3.274, 9.103], [-3.2, 5.23, 9.149], [-6.374, 5.174, 9.178], [-6.329, 8.425, 9.185], [-0.01, 3.264, 9.268], [-6.369, 10.366, 9.292], [-0.048, 5.229, 9.286], [-7.937, 7.772, 10.036], [-4.716, 7.73, 10.029], [-7.948, 5.839, 10.117], [-4.792, 5.801, 10.089], [-1.634, 2.676, 10.15], [-4.736, 2.76, 10.149], [1.575, 5.815, 10.221], [-1.666, 5.94, 10.21], [-4.728, 4.647, 11.954], [-2.188, 5.349, 11.986], [1.303, 5.924, 12.13], [-3.638, 8.455, 12.149], [-7.629, 5.54, 12.212], [-7.24, 7.922, 12.395], [-2.591, 2.975, 12.395], [-0.689, 6.026, 13.84], [-3.382, 6.73, 13.806], [-5.763, 6.009, 13.852], [1.441, 4.329, 13.94], [-4.594, 3.2, 13.971], [-9.251, 5.765, 13.963], [-5.491, 8.538, 13.969], [-0.904, 3.522, 13.955], [-4.717, 4.73, 15.892], [0.11, 2.176, 15.765], [-2.276, 5.462, 15.748], [-7.037, 7.973, 15.796], [-3.599, 8.308, 15.768], [1.145, 5.876, 15.849], [-2.625, 3.004, 15.723], [-7.383, 5.49, 15.693], [-4.455, 3.112, 17.701], [0.328, 0.514, 17.589], [-5.91, 6.103, 17.656], [-1.129, 3.508, 17.639], [-3.404, 6.8, 17.678], [1.379, 4.203, 17.618], [-5.503, 8.563, 17.67], [-0.72, 5.967, 17.619], [-4.667, 4.775, 19.521], [0.068, 2.134, 19.393], [-2.248, 5.378, 19.499], [-7.056, 8.06, 19.545], [-3.64, 8.475, 19.444], [1.183, 5.713, 19.525], [-2.597, 2.894, 19.61], [-7.407, 5.602, 19.575]]}, "structure_relaxed_in_r2scan": {"lattice_angstrom": [[3.188, 5.194, 0.0], [-9.565, 5.194, 0.0], [-4.792, 0.036, 35.273]], "species": ["Ge", "Ge", "Ge", "Ir", "Ir", "Ge", "Ir", "Ir", "Ir", "Ge", "Ir", "Ge", "Ge", "Ge", "Ir", "N", "N", "Ga", "Ga", "N", "N", "Ga", "Ga", "Ga", "Ga", "N", "N", "Ga", "Ga", "N", "N", "N", "N", "Ga", "Ga", "Ga", "N", "N", "Ga", "N", "Ga", "N", "Ga", "N", "N", "Ga", "Ga", "Ga", "N", "Ga", "N", "Ga", "N", "Ga", "N", "Ga", "N", "Ga", "N", "Ga", "N", "Ga", "N", "Ga", "N", "Ga", "N", "Ga", "N", "Ga", "N", "Ga", "N", "Ga", "N", "Ga", "N", "Ga", "N", "Ga", "N", "Ga", "N", "Ga", "N", "Ga", "N", "Ga", "N", "Ga", "N", "Ga", "N", "Ga", "N", "Ga", "N", "Ga", "N", "Ga", "N", "Ga", "N", "Ga", "N", "Ga", "N", "Ga", "N", "Ga", "N", "Ga", "N", "Ga", "N", "Ga", "N", "Ga", "N", "Ga", "N", "N", "Ga", "Ga", "Ga", "N", "N", "N", "N", "Ga", "Ga", "N", "N", "Ga", "Ga", "Ga", "Ga", "N", "N", "Ga", "Ga", "N", "N", "Ir", "Ge", "Ge", "Ge", "Ir", "Ge", "Ir", "Ir", "Ir", "Ge", "Ir", "Ge", "Ge", "Ir", "Ge", "Ir", "Ir", "Ge", "Ge", "Ge", "Ge", "Ir", "Ir", "Ge", "Ge", "Ge", "Ge", "Ir", "Ir", "Ir", "Ir", "Ir", "Ir", "Ge", "Ge", "Ge", "Ge", "Ir", "Ir"], "cartesian_positions_angstrom": [[-0.843, 6.055, -13.958], [0.398, 3.14, -13.93], [-4.57, 5.715, -13.949], [-8.646, 5.919, -14.016], [-1.684, 1.688, -13.933], [-5.74, 8.582, -13.862], [-6.533, 4.095, -13.794], [-3.803, 3.35, -13.836], [-2.557, 5.575, -12.408], [2.417, 5.324, -12.381], [-7.59, 8.141, -12.153], [-6.811, 5.831, -12.158], [-1.825, 3.344, -12.149], [-2.138, 7.949, -11.998], [-4.677, 7.195, -11.971], [-4.857, 3.352, -10.205], [-1.619, 3.227, -10.212], [-4.753, 5.363, -10.152], [-1.647, 5.265, -10.155], [1.596, 3.234, -10.091], [-4.809, 8.399, -10.077], [-7.927, 5.13, -10.04], [1.622, 5.169, -10.04], [-3.24, 2.632, -9.299], [-0.014, 2.574, -9.275], [-0.017, 5.863, -9.269], [0.031, 0.634, -9.166], [-6.382, 7.769, -9.17], [-3.211, 7.834, -9.163], [-3.172, 5.877, -9.105], [-6.36, 5.83, -9.094], [-0.02, 3.241, -7.418], [-3.21, 3.23, -7.422], [-0.017, 5.198, -7.389], [-3.198, 5.191, -7.324], [-6.369, 10.384, -7.321], [-6.386, 8.437, -7.328], [-3.19, 8.442, -7.318], [-6.369, 5.196, -7.292], [1.576, 5.836, -6.459], [-1.61, 2.6, -6.478], [-1.585, 5.828, -6.436], [-7.994, 7.8, -6.447], [-7.98, 5.846, -6.411], [-4.776, 5.838, -6.396], [-1.592, 7.783, -6.442], [-4.789, 7.789, -6.419], [-1.59, 5.19, -4.596], [-1.598, 3.232, -4.624], [1.59, 5.201, -4.605], [1.587, 3.245, -4.604], [-4.781, 5.188, -4.578], [-4.778, 3.233, -4.602], [-7.973, 5.196, -4.584], [-4.783, 8.437, -4.587], [-3.188, 2.599, -3.682], [0.0, 5.836, -3.682], [0.0, 2.599, -3.682], [0.0, 0.642, -3.682], [-3.188, 7.792, -3.682], [-3.188, 5.836, -3.682], [-6.377, 7.792, -3.682], [-6.377, 5.836, -3.682], [0.0, 5.196, -1.841], [0.0, 3.239, -1.841], [0.0, 0.002, -1.841], [-6.377, 8.433, -1.841], [-3.188, 5.196, -1.841], [-3.188, 3.239, -1.841], [-6.377, 5.196, -1.841], [-3.188, 8.433, -1.841], [-1.594, 2.599, -0.92], [1.594, 5.836, -0.92], [1.594, 2.599, -0.92], [-7.971, 5.836, -0.92], [-4.783, 2.599, -0.92], [-1.594, 5.836, -0.92], [-4.783, 7.792, -0.92], [-4.783, 5.836, -0.92], [1.594, 5.196, 0.92], [1.594, 3.239, 0.92], [-7.971, 5.196, 0.92], [-4.783, 8.433, 0.92], [-1.594, 5.196, 0.92], [-1.594, 3.239, 0.92], [-4.783, 5.196, 0.92], [-4.783, 3.239, 0.92], [0.0, 2.599, 1.841], [0.0, 0.642, 1.841], [-6.377, 7.792, 1.841], [-6.377, 5.836, 1.841], [-3.188, 2.599, 1.841], [0.0, 5.836, 1.841], [-3.188, 7.792, 1.841], [-3.188, 5.836, 1.841], [0.0, 0.002, 3.682], [-6.377, 8.433, 3.682], [-6.377, 5.196, 3.682], [-3.188, 8.433, 3.682], [0.0, 5.196, 3.682], [0.0, 3.239, 3.682], [-3.188, 5.196, 3.682], [-3.188, 3.239, 3.682], [1.59, 2.606, 4.606], [-7.978, 5.843, 4.603], [-4.784, 7.795, 4.584], [-4.783, 5.842, 4.586], [-1.59, 2.595, 4.598], [1.591, 5.831, 4.623], [-4.781, 2.593, 4.579], [-1.589, 5.832, 4.601], [-4.788, 5.198, 6.42], [-4.774, 3.246, 6.396], [-1.59, 5.191, 6.442], [-4.791, 8.448, 6.411], [-7.993, 5.208, 6.447], [-1.584, 3.236, 6.436], [1.58, 5.202, 6.479], [1.577, 3.245, 6.46], [-3.179, 7.8, 7.293], [-3.189, 5.852, 7.318], [-6.386, 5.846, 7.328], [-3.197, 2.601, 7.325], [-6.368, 7.794, 7.323], [-0.016, 2.607, 7.39], [-0.02, 5.834, 7.423], [-0.019, 0.65, 7.42], [-3.17, 8.436, 9.095], [-3.171, 3.291, 9.105], [-3.209, 5.247, 9.164], [-6.381, 5.182, 9.171], [-6.345, 8.435, 9.167], [-0.015, 3.276, 9.269], [-6.39, 10.374, 9.278], [-0.05, 5.24, 9.301], [-7.942, 7.776, 10.042], [-4.737, 7.738, 10.042], [-7.967, 5.841, 10.093], [-4.808, 5.813, 10.077], [-1.645, 2.681, 10.156], [-4.751, 2.78, 10.154], [1.57, 5.837, 10.214], [-1.667, 5.962, 10.206], [-4.68, 4.616, 11.972], [-2.14, 5.371, 12.002], [1.361, 5.96, 12.15], [-3.628, 8.45, 12.157], [-7.592, 5.569, 12.16], [-7.152, 7.947, 12.384], [-2.562, 2.997, 12.407], [-0.62, 5.972, 13.839], [-3.348, 6.717, 13.796], [-5.742, 6.012, 13.862], [1.499, 4.31, 13.937], [-4.574, 3.144, 13.954], [-9.175, 5.764, 13.933], [-5.461, 8.543, 14.019], [-0.851, 3.484, 13.959], [-4.687, 4.691, 15.851], [0.109, 2.121, 15.774], [-2.237, 5.432, 15.758], [-7.057, 7.981, 15.808], [-3.564, 8.309, 15.761], [1.161, 5.856, 15.876], [-2.6, 2.975, 15.69], [-7.353, 5.494, 15.702], [-4.429, 3.085, 17.673], [0.356, 0.489, 17.605], [-5.868, 6.055, 17.651], [-1.083, 3.46, 17.622], [-3.409, 6.782, 17.652], [1.374, 4.185, 17.625], [-5.496, 8.539, 17.623], [-0.712, 5.942, 17.652], [-4.676, 4.723, 19.501], [0.094, 2.1, 19.424], [-2.276, 5.389, 19.468], [-7.02, 8.034, 19.519], [-3.623, 8.458, 19.397], [1.216, 5.718, 19.513], [-2.573, 2.901, 19.57], [-7.386, 5.576, 19.586]]}}], "notes_on_the_results": {"notes": ["the search could add or remove atoms at the chemical potentials given, as if from a reservoir, and the interface energy includes what that gained; had the two crystals been their only source, with pure elements left over, the same cells would give 1.66 J/m², or less if those elements reacted in turn"]}, "run_times": ["structure search with the learned potential PET-MAD, 4 runs (95 to 194 atoms): 779 to 1,664 s each on 16 vCPUs (AMD EPYC).", "r²SCAN relaxation in our DFT code, 3 runs (182 to 194 atoms): 463 to 660 s each on 16 vCPUs (AMD EPYC, Intel Xeon).", "r²SCAN single point in our DFT code (182 atoms): 1,048 s on 16 vCPUs (AMD EPYC).", "r²SCAN single point in our DFT code (194 atoms): 256 s on 60 vCPUs (Intel Xeon).", "r²SCAN single point in our DFT code (182 atoms): 222 s on 16 vCPUs (AMD EPYC)."]}